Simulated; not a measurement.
{"formula": "Gd3RhAu2In3", "space_group": "P-62m", "property": "electric field gradients and quadrupole couplings", "method": {"name": "r²SCAN", "program": "dft", "known_error": "These runs use the DFT code's usual PAW data, as the ground state did."}, "notes": ["The gradients are for atoms at rest. Vzz is the tensor's principal value of largest size. A coupling is the size of eQVzz/h, for the isotope's tabulated quadrupole moment Q (Stone, IAEA, INDC(NDS)-0833, 2021).", "Spin–orbit coupling is left out, which can move the gradients at and beside Gd, Au and In. In our tests it moved some heavy elements' by next to nothing, and Bi's in Bi₂Se₃ by over half.", "The gradient at Gd is less sure than the known error says: in our tests on three metals, Gd's was 0.4 to 1.6 times the measured one.", "The remaining notes are on the crystal's structure and ground state.", "A non-collinear magnetic order, of which none was calculated, may be lower.", "r²SCAN can choose the wrong magnetic order in a metal."], "caution": "Some of these results are doubtful; see the notes after them.", "values": {"sites": {"Gd": {"Vzz_1e21_V_per_m2": -2.63, "asymmetry": 0.15, "isotope": "155Gd", "quadrupole_coupling_size_MHz": 80.9, "highest_NQR_line_MHz": 40.6}, "Rh": {"Vzz_1e21_V_per_m2": 5.28, "asymmetry": 0.31}, "Au": {"Vzz_1e21_V_per_m2": 29.5, "asymmetry": 0.07, "Vzz_axis": "along c", "isotope": "197Au", "quadrupole_coupling_size_MHz": 390, "highest_NQR_line_MHz": 195}, "In": {"Vzz_1e21_V_per_m2": -2.48, "asymmetry": 0.53, "isotope": "115In", "quadrupole_coupling_size_MHz": 46.4, "highest_NQR_line_MHz": 7.55}}}, "structure": {"cell": {"a": 7.714, "c": 3.961}, "sites": [["Gd", "3f", 0.4026, 0, 0], ["Rh", "1a", 0, 0, 0], ["Au", "2d", "1/3", "2/3", 0.5], ["In", "3g", 0.7503, 0, 0.5]], "relaxed_in": "r²SCAN", "starting_structure": "a calculated one from the Open Quantum Materials Database"}, "ground_state": {"method": "r²SCAN", "program": "dft", "energy_above_hull_meV_per_atom": 0, "magnetic_order": "antiferromagnetic"}, "notes_on_the_results": {"notes": ["By Löwdin's projections in the DFT code, Au's d orbitals hold 9.54 electrons, and dxy + dx²−y² − (dxz + dyz)/2 − dz² is −0.01, with z along the axis of Vzz. These counts move charge from anions to cations, so they compare only between sites with like neighbours, and to about 0.03 electron. A positive imbalance makes Vzz more positive, but uneven p orbitals, which aren't counted, often outweigh it.", "The gradient at Au is less sure than the known error says. Those of linear gold(I) were 11 to 38% too small, and those of square-planar gold(III) up to 1.9 mm/s off, most of all where the measured one is near zero.", "At Gd, Rh and In, a coarser mesh of k-points may change the gradient by up to a quarter, or by 0.04 × 10²¹ V/m² where it is small.", "The gradients are those of the magnetic state, whose order, uneven filling of the orbitals or slight distortion can give a site a gradient or an asymmetry that the structure's symmetry forbids. Where it makes a site's atoms differ, the largest is given. Vzz runs from −2.63 to −2.27 at Gd and from −2.48 to +1.79 at In. An NQR line leaves out the hyperfine field of that order, which would split it."]}, "run_times": {"this_property": ["r²SCAN single point with electric field gradients (18 atoms, 576 k-points, spin-polarised): 5.7 min on 16 vCPUs (Intel Xeon).", "r²SCAN single point with electric field gradients on a coarser k-mesh as a check (18 atoms, 245 k-points, spin-polarised): 2.8 min on 16 vCPUs (Intel Xeon).", "r²SCAN single point (18 atoms, 384 k-points, spin-polarised): 2.7 min on 16 vCPUs (AMD EPYC).", "Together these used 3.0 vCPU-hours."]}}